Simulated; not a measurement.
{"formula": "La2AgIn3", "space_group": "P3m1", "property": "Bader charges", "method": {"name": "r²SCAN, with Bader's analysis of the density", "program": "our DFT code", "known_error": "In our tests on over 100 crystals, our DFT code's and VASP's mean charges of an element differed by 0.01 e in the median, and by about 0.3 e at most, in perchlorates, where our DFT code's match a calculation with all the electrons."}, "notes": ["Sites are numbered by element in the order of the structure's list, and are given only where an element's atoms differ by 0.05 e or more.", "A Bader charge is not an oxidation state: in a salt it's usually smaller, and in an alloy it also counts how the atoms share the space.", "Our own script averages the atoms' charges, and gives any maximum of the density on a bond between two like atoms of a non-metal or metalloid to those atoms.", "Electrons between the atoms, as in an electride, count as an atom's unless the density has a maximum there."], "values": {"mean_charges_e": {"La": 1.4, "Ag": -0.87, "In": -0.64}, "charges_of_unlike_sites_e": {"In1": -0.67, "In2": -0.58, "In3": -0.68}, "mean_basin_volumes_Å3": {"La": 25.0, "Ag": 26.6, "In": 30.2}}, "structure": {"cell": {"a": 4.916, "c": 7.986}, "sites": [["La", "1a", 0, 0, 0], ["La", "1a", 0, 0, 0.4683], ["Ag", "1b", "1/3", "2/3", 0.1972], ["In", "1b", "1/3", "2/3", 0.7862], ["In", "1c", "2/3", "1/3", 0.2569], ["In", "1c", "2/3", "1/3", 0.6806]], "relaxed_in": "r²SCAN", "starting_structure": "a calculated one, made by putting other elements into a structure from the Materials Project or the Crystallography Open Database and relaxing it with the learned potential PET-OMat"}, "ground_state": {"method": "r²SCAN", "program": "our DFT code", "energy_above_hull_meV_per_atom": 0, "magnetic_order": "none"}, "run_times": {"this_property": ["Our DFT code, r²SCAN single point with Bader charges (6 atoms, 700 k-points): 31 s on 4 vCPUs (AMD EPYC)."]}}